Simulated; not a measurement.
{"formula": "SrAg2SiSe4", "space_group": "I222", "property": "electronic permittivity and Born charges", "method": {"name": "HSE06 perturbation theory, with the ions held, on the structure from r²SCAN+rVV10", "program": "dft", "known_error": "In our tests of HSE06 on 19 crystals without moments, the electronic permittivity was typically 2% from the measured one, and at worst 35% too low."}, "notes": ["The indices and the reflectance, at normal incidence, hold well below the gap and above the vibrations, and the polarisability is by Clausius and Mossotti's relation. A single permittivity is a mean over directions, and the single index and the reflectance follow from the mean electronic permittivity. The principal indices are listed lowest first, and the birefringence is their spread.", "Tensors have x along a and y in the plane of a and b, and a Born tensor is that of the atom at its site's listed position, with a row for each direction of the field.", "The structure's stability wasn't tested in HSE06.", "The remaining notes are on the crystal's structure and ground state.", "r²SCAN+rVV10 puts Cu's and Ag's filled d levels too high, so such a compound's gap is typically 0.6 to 1.1 eV too narrow, and can close."], "caution": "Some of these results are doubtful; see the notes after them.", "structure": {"cell": {"a": 7.057, "b": 7.105, "c": 7.842}, "sites": [["Ag", "4i", 0, 0, 0.3091], ["Sr", "2b", 0.5, 0, 0], ["Si", "2d", 0, 0.5, 0], ["Se", "8k", 0.1868, 0.3097, 0.1624]], "relaxed_in": "r²SCAN+rVV10", "starting_structure": "a calculated one, made by putting other elements into a structure from the Materials Project or the Crystallography Open Database and relaxing it with the learned potential PET-OMat"}, "values": {"electronic_permittivity": 6.46, "refractive_index": 2.54, "principal_refractive_indices": [2.401, 2.562, 2.654], "birefringence": 0.253, "reflectance_below_the_gap": 0.189, "electronic_polarisability_Å3_per_formula_unit": 30.3, "electronic_permittivity_tensor": [[7.04, 0, 0], [0, 6.56, 0], [0, 0, 5.76]], "born_charges_e": [{"site": "Ag", "mean": 1.17, "tensor": [[1.45, 0.06, 0], [0.23, 1.41, 0], [0, 0, 0.65]]}, {"site": "Sr", "mean": 2.73, "tensor": [[2.44, 0, 0], [0, 2.75, 0], [0, 0, 3.0]]}, {"site": "Si", "mean": 2.61, "tensor": [[2.8, 0, 0], [0, 2.3, 0], [0, 0, 2.72]]}, {"site": "Se", "mean": -1.92, "tensor": [[-2.03, 0.56, -0.09], [0.33, -1.97, 0.28], [0, 0.32, -1.75]]}]}, "ground_state": {"method": "r²SCAN+rVV10", "program": "dft", "energy_above_hull_meV_per_atom": 0, "magnetic_order": "none"}, "notes_on_the_results": {"notes": ["Those differ slightly, which adds to the error of any difference between the runs, and can by itself fail a check.", "The field's k-mesh was a little too coarse. So HSE06's response is corrected by two thirds of the change that r²SCAN shows from that mesh to a converged one, since HSE06's electronic permittivity changed by about that share in our tests. Uncorrected, the mean electronic permittivity is 6.31.", "Where the gap without exact exchange is narrow or closed, as it is here, HSE06's electronic permittivity can be far off."]}, "run_times": {"this_property": ["HSE06 single point (8 atoms, 45 k-points): 17 s on 16 vCPUs (AMD EPYC).", "HSE06 DFPT permittivity and Born charges with their ground state (8 atoms, 45 k-points): 13 min on 16 vCPUs (AMD EPYC).", "r²SCAN DFPT permittivity and Born charges with their ground state (8 atoms, 45 k-points): 2.7 min on 4 vCPUs (AMD EPYC).", "r²SCAN DFPT permittivity and Born charges with their ground state (8 atoms, 108 k-points, 500-point k-mesh for the density and further k-points of its own for the field's response): 49 s on 16 vCPUs (AMD EPYC).", "Together these used 4.0 vCPU-hours."]}}